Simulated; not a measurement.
{"molecule": "IrOCl4", "what": "How tetrachlorooxoiridium ionises, takes up an electron and breaks into ions, in the gas", "formula": "Cl4IrO", "about": "Each species is calculated as one molecule in vacuum, in its lowest form found. Molecules are chosen to fill series, and some have never been made.", "series": ["The ions of MOCl4, in the gas", "The ions of Ir(O)X4, in the gas", "The ions of IrOClₙ, in the gas", "Ions by the loss of O from MOCl4, in the gas", "Ions by the loss of O from Ir(O)X4, in the gas", "Ions by the loss of O from IrOClₙ, in the gas", "Ions by the loss of Cl from MOCl4, in the gas", "Ions by the loss of X from Ir(O)X4, in the gas", "Ions by the loss of Cl from IrOClₙ, in the gas"], "method": {"program": "PySCF 2.15.1, with density fitting. Our own code converges most of its orbitals, by direct minimisation, moves the atoms, and does some of its sums in a faster order.", "structures": "Relaxed in ωB97X-D3(BJ) and def2-TZVP (def2-SVP on C and H past 12 atoms), with core potentials beyond Kr, and with diffuse s and p functions for an anion. Differences of its forces gave the harmonic vibrations. Hirshfeld's charges and spins rest on spherical, spin-restricted Hartree–Fock atoms in their ground configurations, with fractional fillings.", "search": "A neutral's shapes, conformers and spins were searched with the learned potential OrbMol-v2, and then with DFT. Each ion was relaxed in its likely spins, first in def2-SVP, from the neutral's structure, from forms that the potential proposed and, with up to 8 atoms, from stretched and bent ones. It's the lowest form that any start reached, even if its bonds changed. Other isomers weren't searched for, and may lie lower. For IrOCl4⁺, a low form with other bonds that the search had passed over was then tried in ωB97M-V. Whatever its spin, such a further form is given only if, with the shared terms, it's over 0.05 eV below the first in ωB97M-V, and below it in another functional too.", "energies": "Differences of single points on those structures, with all electrons and scalar relativity (X2C), in x2c-TZVPPall with diffuse s, p and d functions (on H, x2c-TZVPall with a diffuse s). Each electronic state is the lowest found in ωB97X-D3(BJ), and the other methods start from it. Open shells are unrestricted, and so is a singlet where that was found to lower it. The main method is ωB97M-V, whose VV10 term is added after convergence, and B2GP-PLYP is a double hybrid. Each species has the spin that is lowest in ωB97M-V, unless all three other functionals put another lower. PBE0, and r²SCAN more so, tend to spread a hole or an extra electron too widely, which makes such ions too stable. An anion counts only if it holds its electron, in ωB97M-V and at its own structure, since the energy of one that doesn't depends on the basis.", "CCSD(T)": "On BHandHLYP's determinant of the same state, in x2c-QZVPPall with diffuse s to f functions (on H, x2c-TZVPPall with diffuse s and p). The empty orbitals are cut to the natural ones with fillings over about 10⁻⁴, and MP2 adds the rest. The valence is correlated, with the outer core of groups 1 to 12 and the filled d shell of groups 13 and 14. It isn't extrapolated to a complete basis.", "shared_terms": "Every method's value includes the same spin–orbit shift, from two-component X2C with Boettger's screening, in a split-valence basis, with 30% exact and 70% non-collinear Slater exchange, whose spin part is scaled where a transition metal's spin would otherwise change. In tests that scaling itself lowered a state by up to 0.14 eV (2% of an ionisation energy), and which states had it isn't recorded. The shift can also miss much of a degenerate level's lowering, which matters most in small radicals of heavy metals. Adiabatic values and thresholds are for 0 K, with the same unscaled zero-point energies. Vertical ones have none. An affinity is positive where the anion lies below the neutral.", "neutrals_whose_search_was_refined_in_PBE0-D3(BJ)_in_dft": ["IrCl4"]}, "checks_against_measurements": ["On 24 measured vertical ionisation energies of transition metals' compounds (d⁰ and d¹⁰ halides and oxides, metallocenes and two carbonyls), ωB97M-V is off by a mean of 0.22 eV (2.3%), which passes the limit of 5% that was set beforehand, as do its trends. It had no case like this one, so this counts as unchecked.", "On 23 measured adiabatic ionisation energies of transition metals' compounds (small oxides, carbonyls, Cp compounds and three monofluorides), ωB97M-V is off by a mean of 0.22 eV (2.9%), which passes the limit of 5% that was set beforehand, as do its trends. It had no case like this one, so this counts as unchecked.", "On 36 measured adiabatic electron affinities of transition metals' compounds (mostly oxides and carbonyls, with only two halides), ωB97M-V is off by a mean of 0.20 eV (9.8%), which passes the limit of 12% that was set beforehand, as do its trends. It had no case like this one, so this counts as unchecked.", "On 14 measured vertical detachment energies (two thirds of them of metal halides' closed-shell anions), ωB97M-V is off by a mean of 0.13 eV (2.7%), but that is too few to judge. It gave no value for 1 more. Its mean signed error is -2.0%, and its largest is 0.22 eV. Its differences between related molecules are 17% off, and 5 of the 5 that are clearly not zero have the right sign. The other methods' mean errors are PBE0-D3(BJ) 11.1% on 14, r²SCAN-D4 15.0% on 14, B2GP-PLYP-D3(BJ) 5.4% on 14, CCSD(T) 1.2% on 14.", "On 16 measured thresholds of dissociative ionisation (of halomethanes, three hydrides and three carbonyls), ωB97M-V is off by a mean of 0.25 eV (2.1%), which passes the limit of 3% that was set beforehand, as do its trends. It had no case like this one, so this counts as unchecked.", "Vertical affinities and the other thresholds have no check of their own."], "check_of_the_search": "120 of these molecules, of up to 25 atoms, were drawn at random and calculated again from other starts, with twice the search. Of 63 main-group ones, 59 kept their ionisation energies and adiabatic affinity within 0.05 eV (about 0.5% of an ionisation energy), and in 1 a value changed by over 0.2 eV or only one search found the ion. Of 57 with a transition metal, 54 kept their ionisation energies and adiabatic affinity within 0.05 eV (about 0.5% of an ionisation energy), and in none a value changed by over 0.2 eV or only one search found the ion.", "check_in_a_second_code": "Psi4 1.11 repeated ωB97M-V's single points for 56 small molecules drawn at random, from its own first guess and with no search for the electronic state. Of 99 adiabatic ionisation energies and affinities, 88 agree within 0.02 eV (about 0.2% of an ionisation energy, or 1% of an affinity), and 9 differ by over 0.1 eV. In 8 of those Psi4's total energies are the higher, as they would be if it stopped in a higher state. The median difference is 0.3 meV. ", "doubts": ["Some of these results are doubtful; see the notes after them."], "ionisation": {"vertical_ionisation_energy": {"eV": {"ωB97M-V": 10.64, "PBE0-D3(BJ)": 10.31, "r²SCAN-D4": 9.98, "B2GP-PLYP-D3(BJ)": 10.61, "CCSD(T)": 10.4}, "agreement": "They agree on its sign, and span 0.66 eV (6% of ωB97M-V's)."}, "adiabatic_ionisation_energy": {"the_ion_is": "rearranged", "eV": {"ωB97M-V": 10.04, "PBE0-D3(BJ)": 10.16, "r²SCAN-D4": 10.37, "B2GP-PLYP-D3(BJ)": 10.02, "CCSD(T)": 10.09}, "agreement": "They agree on its sign, and span 0.35 eV (3% of ωB97M-V's).", "of_which_eV": {"zero-point": -0.01, "spin–orbit": -0.01}}, "the_ion's_relaxation_from_the_neutral's_structure_in_ωB97M-V_eV": -0.58, "the_orbital_that_is_emptied_in_ωB97M-V": {"percent_on": {"Cl 3p": 56, "Ir 5d": 31, "O 2p": 12}, "rms_radius_Å": 2.1, "note": "One of the two states is a broken-symmetry singlet, which can make this orbital too local.", "without_that_electron_it_is_a": "singlet"}, "notes": ["IrOCl4⁺ has 1 stretched or broken Ir–Cl bond (3.53 Å) and 1 new Cl–Cl contact at a bonding distance (1.97 Å).", "A spectrum is unlikely to show the adiabatic value, since that form is so unlike the neutral, and a barrier may lie between them.", "In ωB97M-V a singlet form of IrOCl4⁺ with the neutral's bonds lies 0.24 eV higher at 0 K, and gives an ionisation energy of 10.27 eV."]}, "attachment": {"vertical_electron_affinity": {"eV": {"ωB97M-V": 4.28, "PBE0-D3(BJ)": 4.02, "r²SCAN-D4": 3.73, "B2GP-PLYP-D3(BJ)": 4.06, "CCSD(T)": 4.09}, "agreement": "They agree on its sign, and span 0.55 eV (13% of ωB97M-V's).", "of_which_eV": {"spin–orbit": 0.21}}, "adiabatic_electron_affinity": {"eV": {"ωB97M-V": 4.78, "PBE0-D3(BJ)": 4.54, "r²SCAN-D4": 4.33, "B2GP-PLYP-D3(BJ)": 4.59, "CCSD(T)": 4.59}, "agreement": "They agree on its sign, and span 0.45 eV (9% of ωB97M-V's).", "of_which_eV": {"zero-point": 0.03, "spin–orbit": 0.01}}, "anion's_vertical_detachment_energy": {"eV": {"ωB97M-V": 5.23, "PBE0-D3(BJ)": 4.93, "r²SCAN-D4": 4.57, "B2GP-PLYP-D3(BJ)": 4.59, "CCSD(T)": 4.97}, "agreement": "They agree on its sign, and span 0.66 eV (13% of ωB97M-V's).", "of_which_eV": {"spin–orbit": -0.21}}, "the_ion's_relaxation_from_the_neutral's_structure_in_ωB97M-V_eV": -0.68, "the_extra_electron's_orbital_in_the_relaxed_anion_in_ωB97M-V": {"percent_on": {"Ir 5d": 45, "Cl 3p": 30, "O 2p": 25}, "rms_radius_Å": 1.8, "without_that_electron_it_is_a": "doublet"}}, "breaking": {"a_threshold_is": "The least energy that an electron has to bring, for two parts at rest in their lowest forms. An ion can appear later than that, since no barrier or rate of breaking is calculated, and attachment happens only at the molecule's resonances, which aren't calculated either. A negative threshold means that the step gives out energy. To break a bond into neutrals or an ion pair, an electron usually has to excite the molecule first, which can take several eV more than the energy given. Only the breaks that are listed were calculated, and another, such as one within a ligand or the loss of H2 or HX, may need less.", "breaks": [{"parts": [{"species": "IrCl4", "name": "iridium tetrachloride", "spins": {"IrCl4": "quartet", "IrCl4⁺": "singlet", "IrCl4⁻": "triplet"}, "in_ωB97M-V_eV": {"adiabatic ionisation energy": 9.42, "adiabatic electron affinity": 4.83}}, {"species": "O", "name": "oxygen atom", "spins": {"O": "triplet", "O⁺": "quartet", "O⁻": "doublet"}, "in_ωB97M-V_eV": {"adiabatic ionisation energy": 13.79, "adiabatic electron affinity": 1.47}}], "thresholds": [{"bond dissociation energy at 0 K": "IrOCl4 → IrCl4 + O", "eV": {"ωB97M-V": 2.87, "PBE0-D3(BJ)": 2.92, "r²SCAN-D4": 3.31, "B2GP-PLYP-D3(BJ)": 3.28, "CCSD(T)": 3.12}, "agreement": "They agree on its sign, and span 0.44 eV (15% of ωB97M-V's).", "of_which_eV": {"zero-point": -0.1, "spin–orbit": 0.01}}, {"dissociative ionisation": "e⁻ + IrOCl4 → IrCl4⁺ + O + 2 e⁻", "eV": {"ωB97M-V": 12.29, "PBE0-D3(BJ)": 12.26, "r²SCAN-D4": 12.54, "B2GP-PLYP-D3(BJ)": 12.41, "CCSD(T)": 12.49}, "agreement": "They agree on its sign, and span 0.28 eV (2% of ωB97M-V's).", "of_which_eV": {"zero-point": -0.1, "spin–orbit": -0.14}, "dissociation_energy_of_IrOCl4⁺_into_these_in_ωB97M-V_eV": 2.26}, {"dissociative ionisation": "e⁻ + IrOCl4 → IrCl4 + O⁺ + 2 e⁻", "eV": {"ωB97M-V": 16.66, "PBE0-D3(BJ)": 16.75, "r²SCAN-D4": 17.0, "B2GP-PLYP-D3(BJ)": 16.92, "CCSD(T)": 16.63}, "agreement": "They agree on its sign, and span 0.37 eV (2% of ωB97M-V's).", "of_which_eV": {"zero-point": -0.1, "spin–orbit": 0.01}, "dissociation_energy_of_IrOCl4⁺_into_these_in_ωB97M-V_eV": 6.62}, {"dissociative attachment": "e⁻ + IrOCl4 → IrCl4⁻ + O", "eV": {"ωB97M-V": -1.96, "PBE0-D3(BJ)": -1.49, "r²SCAN-D4": -0.84, "B2GP-PLYP-D3(BJ)": -1.21, "CCSD(T)": -1.52}, "agreement": "They agree on its sign, and span 1.12 eV (57% of ωB97M-V's).", "of_which_eV": {"zero-point": -0.11, "spin–orbit": -0.17}, "dissociation_energy_of_IrOCl4⁻_into_these_in_ωB97M-V_eV": 2.83}, {"dissociative attachment": "e⁻ + IrOCl4 → IrCl4 + O⁻", "eV": {"ωB97M-V": 1.4, "PBE0-D3(BJ)": 1.56, "r²SCAN-D4": 1.82, "B2GP-PLYP-D3(BJ)": 1.9, "CCSD(T)": 1.73}, "agreement": "They agree on its sign, and span 0.50 eV (36% of ωB97M-V's).", "of_which_eV": {"zero-point": -0.1, "spin–orbit": 0.01}, "dissociation_energy_of_IrOCl4⁻_into_these_in_ωB97M-V_eV": 6.19}, {"ion pair": "e⁻ + IrOCl4 → IrCl4⁺ + O⁻ + e⁻", "eV": {"ωB97M-V": 10.83, "PBE0-D3(BJ)": 10.89, "r²SCAN-D4": 11.05, "B2GP-PLYP-D3(BJ)": 11.03, "CCSD(T)": 11.1}, "agreement": "They agree on its sign, and span 0.27 eV (2% of ωB97M-V's).", "of_which_eV": {"zero-point": -0.1, "spin–orbit": -0.14}}]}, {"parts": [{"species": "IrOCl3", "name": "trichlorooxoiridium", "spins": {"IrOCl3": "singlet", "IrOCl3⁺": "doublet", "IrOCl3⁻": "doublet"}, "in_ωB97M-V_eV": {"adiabatic ionisation energy": 10.12, "adiabatic electron affinity": 3.87}}, {"species": "Cl", "name": "chlorine atom", "spins": {"Cl": "doublet", "Cl⁺": "triplet", "Cl⁻": "singlet"}, "in_ωB97M-V_eV": {"adiabatic ionisation energy": 12.99, "adiabatic electron affinity": 3.59}}], "thresholds": [{"bond dissociation energy at 0 K": "IrOCl4 → IrOCl3 + Cl", "eV": {"ωB97M-V": 1.3, "PBE0-D3(BJ)": 1.51, "r²SCAN-D4": 1.76, "B2GP-PLYP-D3(BJ)": 1.29, "CCSD(T)": 1.32}, "agreement": "They agree on its sign, and span 0.47 eV (36% of ωB97M-V's).", "of_which_eV": {"zero-point": -0.05, "spin–orbit": -0.07}}, {"dissociative ionisation": "e⁻ + IrOCl4 → IrOCl3⁺ + Cl + 2 e⁻", "eV": {"ωB97M-V": 11.42, "PBE0-D3(BJ)": 11.35, "r²SCAN-D4": 11.33, "B2GP-PLYP-D3(BJ)": 11.37, "CCSD(T)": 11.33}, "agreement": "They agree on its sign, and span 0.09 eV (1% of ωB97M-V's).", "of_which_eV": {"zero-point": -0.05, "spin–orbit": -0.05}, "dissociation_energy_of_IrOCl4⁺_into_these_in_ωB97M-V_eV": 1.38}, {"dissociative ionisation": "e⁻ + IrOCl4 → IrOCl3 + Cl⁺ + 2 e⁻", "eV": {"ωB97M-V": 14.29, "PBE0-D3(BJ)": 14.48, "r²SCAN-D4": 14.79, "B2GP-PLYP-D3(BJ)": 14.17, "CCSD(T)": 14.22}, "agreement": "They agree on its sign, and span 0.62 eV (4% of ωB97M-V's).", "of_which_eV": {"zero-point": -0.05, "spin–orbit": -0.05}, "dissociation_energy_of_IrOCl4⁺_into_these_in_ωB97M-V_eV": 4.25}, {"dissociative attachment": "e⁻ + IrOCl4 → IrOCl3⁻ + Cl", "eV": {"ωB97M-V": -2.57, "PBE0-D3(BJ)": -2.16, "r²SCAN-D4": -1.79, "B2GP-PLYP-D3(BJ)": -2.13, "CCSD(T)": -2.43}, "agreement": "They agree on its sign, and span 0.78 eV (30% of ωB97M-V's).", "of_which_eV": {"zero-point": -0.07, "spin–orbit": -0.11}, "dissociation_energy_of_IrOCl4⁻_into_these_in_ωB97M-V_eV": 2.22}, {"dissociative attachment": "e⁻ + IrOCl4 → IrOCl3 + Cl⁻", "eV": {"ωB97M-V": -2.28, "PBE0-D3(BJ)": -2.01, "r²SCAN-D4": -1.81, "B2GP-PLYP-D3(BJ)": -2.22, "CCSD(T)": -2.2}, "agreement": "They agree on its sign, and span 0.47 eV (21% of ωB97M-V's).", "of_which_eV": {"zero-point": -0.05, "spin–orbit": -0.03}, "dissociation_energy_of_IrOCl4⁻_into_these_in_ωB97M-V_eV": 2.5}, {"ion pair": "e⁻ + IrOCl4 → IrOCl3⁺ + Cl⁻ + e⁻", "eV": {"ωB97M-V": 7.84, "PBE0-D3(BJ)": 7.83, "r²SCAN-D4": 7.75, "B2GP-PLYP-D3(BJ)": 7.86, "CCSD(T)": 7.81}, "agreement": "They agree on its sign, and span 0.11 eV (1% of ωB97M-V's).", "of_which_eV": {"zero-point": -0.05, "spin–orbit": -0.01}}]}], "notes": ["In ωB97M-V the lowest dissociative ionisation here is e⁻ + IrOCl4 → IrOCl3⁺ + Cl + 2 e⁻, at 11.42 eV. It's the lowest in the other methods too.", "In ωB97M-V the lowest dissociative attachment here is e⁻ + IrOCl4 → IrOCl3⁻ + Cl, at -2.57 eV. Another is lower in r²SCAN-D4 and B2GP-PLYP-D3(BJ)."]}, "structures": [{"species": "IrOCl4", "spin": "doublet", "⟨S²⟩_in_ωB97M-V": 0.76, "spins_relaxed": ["doublet", "quartet"], "starts_relaxed": {"by the learned potential": 22, "by DFT": 12}, "in_ωB97X-D3(BJ)": {"parts": [{"part": "Ir", "count": 1, "Hirshfeld_charge_e": 0.53, "Hirshfeld_spin": 0.44}, {"part": "O", "count": 1, "distances_Å": {"Ir–O": 1.672}, "Hirshfeld_charge_e": -0.09, "Hirshfeld_spin": 0.47}, {"part": "Cl", "count": 2, "distances_Å": {"Ir–Cl": 2.193}, "Hirshfeld_charge_e": -0.02, "Hirshfeld_spin": -0.03}, {"part": "Cl", "count": 2, "distances_Å": {"Ir–Cl": 2.301}, "Hirshfeld_charge_e": -0.2, "Hirshfeld_spin": 0.07}], "angles_degrees": {"Cl–Ir–Cl": [88, 127, 169], "Cl–Ir–O": [95, 116]}, "zero_point_energy_eV": 0.241, "harmonic_wavenumbers_cm⁻¹": "86 161 162 178 183 227 237 358 377 429 449 1044", "atoms_Å": "Ir 0.000 0.000 0.000; O 1.652 0.146 0.211; Cl -0.791 0.626 -1.947; Cl -1.135 -0.795 1.699; Cl -0.501 2.107 0.775; Cl 0.078 -2.145 -0.828"}}, {"species": "IrOCl4⁺", "spin": "singlet", "spins_relaxed": ["singlet", "triplet"], "electronic_energies_of_other_low_spins_over_this_one_eV": {"triplet": {"ωB97M-V": 0.65, "PBE0-D3(BJ)": 0.33, "r²SCAN-D4": 0.01, "B2GP-PLYP-D3(BJ)": 0.68}}, "starts_relaxed": {"by the learned potential": 40, "by DFT": 16}, "in_ωB97X-D3(BJ)": {"parts": [{"part": "Ir", "count": 1, "Hirshfeld_charge_e": 0.57}, {"part": "O", "count": 1, "distances_Å": {"Ir–O": 1.635}, "Hirshfeld_charge_e": -0.06}, {"part": "Cl", "count": 1, "distances_Å": {"Ir–Cl": 2.373}, "Hirshfeld_charge_e": 0.26}, {"part": "Cl", "count": 2, "distances_Å": {"Ir–Cl": 2.185}, "Hirshfeld_charge_e": 0.02}, {"part": "Cl", "count": 1, "distances_Å": {"Ir–Cl": 3.532}, "Hirshfeld_charge_e": 0.18}], "angles_degrees": {"Cl–Ir–Cl": [32, 70, 84, 90, 113, 115], "Cl–Ir–O": [116, 117, 118, 131]}, "zero_point_energy_eV": 0.235, "harmonic_wavenumbers_cm⁻¹": "43 69 100 137 146 216 244 274 439 454 570 1097", "atoms_Å": "Ir 0.000 0.000 0.000; O 1.480 0.087 0.689; Cl -1.060 1.391 -1.604; Cl -1.704 0.228 1.349; Cl -1.694 3.022 -0.687; Cl -0.312 -1.582 -1.490"}}, {"species": "IrOCl4⁻", "spin": "triplet", "⟨S²⟩_in_ωB97M-V": 2.01, "spins_relaxed": ["singlet", "triplet", "quintet"], "electronic_energies_of_other_low_spins_over_this_one_eV": {"singlet": {"ωB97M-V": 0.31, "PBE0-D3(BJ)": 0.28, "r²SCAN-D4": 0.27, "B2GP-PLYP-D3(BJ)": 0.24, "note": "This is a mixture of spins (⟨S²⟩ is 1.01 in ωB97M-V), so the pure singlet's gap may differ much. It's probably about twice as large."}}, "starts_relaxed": {"by the learned potential": 60, "by DFT": 18}, "in_ωB97X-D3(BJ)": {"parts": [{"part": "Ir", "count": 1, "Hirshfeld_charge_e": 0.39, "Hirshfeld_spin": 0.96}, {"part": "O", "count": 1, "distances_Å": {"Ir–O": 1.72}, "Hirshfeld_charge_e": -0.19, "Hirshfeld_spin": 0.85}, {"part": "Cl", "count": 4, "distances_Å": {"Ir–Cl": 2.31}, "Hirshfeld_charge_e": -0.3, "Hirshfeld_spin": 0.05}], "angles_degrees": {"Cl–Ir–Cl": [88, 89, 162], "Cl–Ir–O": [99]}, "zero_point_energy_eV": 0.214, "harmonic_wavenumbers_cm⁻¹": "79 146 151 152 169 190 191 335 349 349 364 981", "atoms_Å": "Ir 0.000 0.000 0.000; O 1.686 0.199 0.276; Cl -0.120 0.782 -2.170; Cl -0.601 -0.868 2.053; Cl -0.738 2.065 0.726; Cl 0.012 -2.150 -0.843"}}], "notes_on_the_results": {"doubts": ["ωB97M-V is 0.43 eV from CCSD(T) for e⁻ + IrOCl4 → IrCl4⁻ + O, so the main value is unsure.", "CCSD(T) is unsure, since its triples move it by 0.86 eV for e⁻ + IrOCl4 → IrCl4⁻ + O (and over 0.6 eV for 1 more threshold).", "The methods disagree on the form of IrOCl4⁺: another is lower in r²SCAN-D4 and B2GP-PLYP-D3(BJ), by up to 0.52 eV.", "The methods disagree on the spin of IrOCl3⁻: the quartet is lower in r²SCAN-D4, by up to 0.07 eV. The relaxed IrOCl3⁻ is taken as the doublet in every method.", "In the reference determinant of B2GP-PLYP-D3(BJ), IrOCl3⁻ is a mixture of spins (⟨S²⟩ is 1.06, against 0.75 for a pure doublet), which makes B2GP-PLYP-D3(BJ) less sure.", "In ωB97M-V, IrOCl4⁺ at the neutral's structure is a mixture of spins (⟨S²⟩ is 0.36, against 0.00 for a pure singlet), and no energy is corrected for that.", "The run of IrOCl4⁺ at the neutral's structure with spin–orbit coupling didn't converge in its own spin, so its values lack that shift.", "In ωB97M-V, IrOCl4⁻ at the neutral's structure is a mixture of spins (⟨S²⟩ is 0.33, against 0.00 for a pure singlet), and no energy is corrected for that.", "In the reference determinant of CCSD(T), IrOCl4 at the anion's structure is a mixture of spins (⟨S²⟩ is 1.19, against 0.75 for a pure doublet), which makes CCSD(T) less sure.", "In r²SCAN-D4 the adiabatic ionisation energy is above the vertical one, by up to 0.40 eV in electronic energy, which a method's own lowest structures and states couldn't give. These are single points on ωB97X-D3(BJ)'s, so at least one of the two values is poor there."]}, "run_times": ["search over shapes, conformers and spins, with the learned potential OrbMol-v2, 2 runs (5 to 6 atoms): 29 to 31 s each on 4 vCPUs (AMD EPYC).", "ωB97X-D3(BJ) relaxations of a neutral species, with its vibrations, and its single points in four functionals and with spin–orbit coupling, and its ions at that structure, its Hartree–Fock orbitals and its dipole in small fields, in PySCF, 3 runs (5 to 6 atoms): 1,040 to 2,568 s each on 8 vCPUs (AMD EPYC).", "CCSD(T) in a quadruple-zeta basis, in PySCF, 6 runs (6 atoms): 693 to 7,976 s each on 32 vCPUs (AMD EPYC, Intel Xeon).", "search over the ions' shapes, conformers and spins, with the learned potential OrbMol-v2, 3 runs (5 to 6 atoms): 35 to 63 s each on 4 vCPUs (AMD EPYC).", "ωB97X-D3(BJ) relaxations of a cation, with its vibrations, and its single points in four functionals and with spin–orbit coupling, in PySCF, 3 runs (5 to 6 atoms): 879 to 1,988 s each on 8 vCPUs (AMD EPYC).", "ωB97X-D3(BJ) relaxations of an anion, with its vibrations, and its single points in four functionals and with spin–orbit coupling, in PySCF, 3 runs (5 to 6 atoms): 1,593 to 2,519 s each on 8 vCPUs (AMD EPYC, Intel Xeon).", "ωB97X-D3(BJ) relaxations of a cation, with its vibrations, and its single points in four functionals and with spin–orbit coupling, in PySCF, 3 runs (1 to 6 atoms): 7 to 609 s each on 4 vCPUs (AMD EPYC, Intel Xeon).", "CCSD(T) in a quadruple-zeta basis, in PySCF, 12 runs (5 atoms): 339 to 6,066 s each on 16 vCPUs (AMD EPYC, Intel Xeon).", "ωB97X-D3(BJ) relaxations of a neutral species, with its vibrations, and its single points in four functionals and with spin–orbit coupling, and its ions at that structure, its Hartree–Fock orbitals and its dipole in small fields, in PySCF, 2 runs (1 atoms): 20 to 36 s each on 4 vCPUs (AMD EPYC).", "CCSD(T) in a quadruple-zeta basis, in PySCF, 6 runs (1 atoms): 5 to 10 s each on 4 vCPUs (AMD EPYC).", "ωB97X-D3(BJ) relaxations of an anion, with its vibrations, and its single points in four functionals and with spin–orbit coupling, in PySCF, 2 runs (1 atoms): 10 to 13 s each on 4 vCPUs (AMD EPYC).", "a repeat of two charges' ωB97M-V single points, for the orbital between them, in PySCF, 2 runs (6 atoms): 165 to 194 s each on 8 vCPUs (Intel Xeon)."]}